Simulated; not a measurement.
{"fragment": "CH2NH2", "formula": "CH4N", "face": "hexagonal MoSi₂(10-11)", "about": "Part of a network of reactions for the thermal atomic layer deposition of MoSi2 on itself. The slab was cut from the crystal at rev-vdW-DF2's lattice (a = 4.612, c = 6.600 Å), and is 6.8 Å thick, with its lowest 45% of atoms held and Si outermost. In rev-vdW-DF2 it had the lowest surface energy, by only 0.7%, of 24 endings of 6 low-index faces that aren't polar, each in its smallest cell, at chemical potentials midway between those of the film's equilibria with its two neighbouring solids. In rev-vdW-DF2's tests of this slab with Cl, CO and an adatom, a finer k-mesh than the energies' moved an energy of adsorption by up to 0.02 eV (1.5%), a wider cell (where the site was the same) by 0.02 eV (1.3%), and more held layers by 0.03 eV (2.0%), where the percentages are of those energies' mean size. The solid MoSi2 of a cycle's reactions is the usual form, against which this one's static energy is +0.028 eV an atom in rev-vdW-DF2. The film is taken to be this form of the crystal, though it may grow in another, or be amorphous.", "method": "Plane-wave PAW DFT. rev-vdW-DF2 made the structures and vibrations, from starts that learned potentials proposed, and r²SCAN+rVV10, optB88-vdW and RPBE are single points on those structures. optB88-vdW is close kin to rev-vdW-DF2, so their agreement shows little, and RPBE has no dispersion, so it binds large fragments too weakly. A star marks what is adsorbed. Each fragment is alone in its cell on a clean face, where a film that grows is crowded and rough. Energies are electronic, with no zero-point energy unless they say so. The slab is Mo18Si42, with its lowest 27 atoms held, in a cell of 1.07 nm² by 22.5 Å, with a dipole correction. Its k-mesh is 2×2 shifted for structures and 3×3 for energies, which are extrapolated from a Gaussian smearing of 0.2 eV. Each energy had a search for lower electronic states. rev-vdW-DF2's also tested for a magnet, and the other methods have spin only where it found one. Free molecules and solids were relaxed in rev-vdW-DF2 too, in cells and meshes of their own, and each method has one cutoff for them and the slab. Atoms count as bonded within 1.22 times the sum of their covalent radii plus 0.1 Å, and hollows of different stacking aren't told apart. Wavenumbers are with the slab held still, so by the reduced mass the stretch of a bond to one of its atoms is too low, by up to about half where that atom is much the lighter.", "search": "The learned potential PET-MAD relaxed 40 starts, which were made by docking it at random sites. It then tried 16 changes to the lowest. Another learned potential relaxed 96 more starts. DFT relaxed 5 of the proposed structures.", "known_errors": ["Against 9 binding energies of H, O and small molecules on Ru, Rh and Ir, derived from measurements, the mean absolute error was 0.33 eV (29% of the mean size) in rev-vdW-DF2, 0.49 (43%) in r²SCAN+rVV10, 0.33 (29%) in optB88-vdW and 0.29 (25%) in RPBE. In rev-vdW-DF2, all of them were too strong. RPBE's error is mostly that of NH₃ and two alkanes, which it binds too weakly or not at all. In rev-vdW-DF2, 7 differences between them of over 0.2 eV (0.61 on average) were 25% off, and 100% had the right sign. So rev-vdW-DF2 missed our pass mark (0.2 eV and 25%, with differences under 50% off and 85% right in sign). Trends between faces are barely tested. No measured case had a halogen, a precursor or a large ligand, or was on Mo or a compound.", "A random 75 early fragments were searched again, about three times as hard and from another seed. In rev-vdW-DF2 that found a state over 0.1 eV lower (3% of a mean formation energy) in 6 of them, by at most 0.8 eV. The larger ones among them had had about 50 to 65 starts on PET-MAD, where later ones have 112."], "formation_energy_eV": {"reaction": "CH4(g) + NH3(g) → CH2NH2* + 1.5 H2(g)", "rev-vdW-DF2": 0.27, "r²SCAN+rVV10": 0.21, "optB88-vdW": 0.26, "RPBE": 1.14, "range": "0.93 eV, 198% of their mean size (0.06 eV without RPBE)", "signs": "agree"}, "in_rev-vdW-DF2": {"bonded": "C to 1 Si; N to 1 Mo", "bonds_to_the_slab_Å": {"C1–Si(s)": [1.92], "N4–Mo(s)": [2.33]}, "own_bonds_Å": {"C1–H2": 1.1, "C1–H3": 1.1, "C1–N4": 1.48, "N4–H5": 1.03, "N4–H6": 1.03}, "bader_charge_e": -0.58, "bader_charges_e": {"C1": -0.32, "H2": 0.02, "H3": 0.03, "N4": -1.03, "H5": 0.36, "H6": 0.36}, "work_function_eV": {"clean": 5.07, "with_it": 4.35}, "d_band_centre_of_the_bonded_atoms_when_clean_eV": -0.1, "largest_move_of_a_slab_atom_Å": 0.87, "poses_and_their_eV_above_it_on_the_structures_mesh": [["C to 1 Si; N to 1 Mo", 0.0], ["C to 1 Si; N to 1 Mo", 0.07], ["C to 1 Si; N to 1 Si", 0.09], ["C to 1 Si; N to 1 Si", 0.11], ["C to 1 Si; N to 1 Si", 0.2]], "structure_Å": "C1 0.00 0.00 1.56; H2 -0.03 -0.69 2.43; H3 -0.26 1.01 1.91; N4 1.34 0.05 0.94; H5 1.69 -0.91 0.80; H6 2.01 0.51 1.58; Si(s) -1.28 -0.54 0.23; Mo(s) 1.64 1.02 -1.16"}, "notes_on_the_results": {"doubts": ["It moves an atom of the slab by 0.87 Å, so it doesn't simply lie on the face as that was cut."]}, "run_times": ["a search for a fragment's poses with the learned potential PET-MAD (66 atoms): 123 s on 16 vCPUs (AMD EPYC).", "relaxations with a learned potential, and not DFT (66 atoms): 18 s on one shared H100.", "rev-vdW-DF2 relaxation of a slab, 6 runs (60 to 66 atoms): 35 to 164 s each on 16 vCPUs (AMD EPYC, Intel Xeon).", "rev-vdW-DF2 single point on a slab, with a search for lower electronic states, 3 runs (60 to 66 atoms): 17 to 202 s each on 16 vCPUs (AMD EPYC).", "r²SCAN+rVV10 single point on a slab, with a search for lower electronic states, 2 runs (60 to 66 atoms): 61 to 64 s each on 16 vCPUs (AMD EPYC).", "optB88-vdW single point on a slab, with a search for lower electronic states, 2 runs (60 to 66 atoms): 95 to 101 s each on 16 vCPUs (Intel Xeon).", "RPBE single point on a slab, with a search for lower electronic states, 2 runs (60 to 66 atoms): 34 to 35 s each on 16 vCPUs (AMD EPYC, Intel Xeon).", "rev-vdW-DF2 force constants of an adsorbate by finite differences in the DFT code (66 atoms): 271 s on 16 vCPUs (AMD EPYC)."]}